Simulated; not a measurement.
{"formula": "FeTi5(PO4)6", "space_group": "P1", "property": "effective masses", "method": {"name": "r²SCAN+U without spin–orbit coupling or phonons, as the bare bands' conductivity masses, averaged over each edge's carriers at 300 K", "program": "The DFT code and BoltzTraP2 26.3.1"}, "notes": ["A carrier's mass is the harmonic mean over directions.", "The distance to the next band is the least at one k-point, among the states within 0.1 eV of the edge.", "The moments are held in their order, which a real crystal may have lost at 300 K. Another order, even of nearly the same energy, can halve or double a heavy mass.", "Values are capped at 50 mₑ. A heavier mass is only rough, and the interpolation's noise can make it far too light.", "These masses can depend strongly on the U, and with the same U two codes differed by a quarter in one of our tests. Real carriers in such a crystal may hop as small polarons, which are left out.", "The remaining notes are on the crystal's structure and ground state.", "In our tests on oxides, the gap in r²SCAN with a U missed measured ones by 0.5 eV on average, and was about as often too wide as too narrow.", "r²SCAN+U can choose the wrong magnetic order, or give one to a crystal that really has none.", "With a U, an order of the d orbitals can distort a crystal far more than it really does."], "caution": "Some of these results are doubtful; see the notes after them.", "structure": {"cell": {"a": 8.395, "b": 8.453, "c": 8.456, "alpha": 61.64, "beta": 61.94, "gamma": 62.02}, "sites": [["Fe", "1a", 0, 0, 0], ["Ti", "1a", 0.142, 0.1471, 0.1423], ["Ti", "1a", 0.2863, 0.2923, 0.286], ["Ti", "1a", 0.4997, 0.5022, 0.4996], ["Ti", "1a", 0.6452, 0.6496, 0.644], ["Ti", "1a", 0.79, 0.7949, 0.7888], ["P", "1a", 0.0995, 0.6917, 0.3959], ["P", "1a", 0.1944, 0.6043, 0.8933], ["P", "1a", 0.3955, 0.1023, 0.6894], ["P", "1a", 0.5987, 0.8987, 0.191], ["P", "1a", 0.69, 0.4014, 0.1001], ["P", "1a", 0.895, 0.1972, 0.5988], ["O", "1a", 0.032, 0.6619, 0.8203], ["O", "1a", 0.049, 0.2025, 0.4003], ["O", "1a", 0.1039, 0.8852, 0.2426], ["O", "1a", 0.1298, 0.5394, 0.3291], ["O", "1a", 0.1744, 0.7504, 0.9582], ["O", "1a", 0.1951, 0.407, 0.049], ["O", "1a", 0.2444, 0.0998, 0.8847], ["O", "1a", 0.2554, 0.6276, 0.4796], ["O", "1a", 0.3287, 0.1349, 0.5354], ["O", "1a", 0.3921, 0.5738, 0.7357], ["O", "1a", 0.3993, 0.0534, 0.193], ["O", "1a", 0.4767, 0.2592, 0.6283], ["O", "1a", 0.539, 0.3309, 0.1306], ["O", "1a", 0.5529, 0.9057, 0.7124], ["O", "1a", 0.5681, 0.7408, 0.3872], ["O", "1a", 0.6258, 0.4817, 0.2567], ["O", "1a", 0.6557, 0.8284, 0.0285], ["O", "1a", 0.7149, 0.5572, 0.9032], ["O", "1a", 0.7375, 0.3943, 0.5686], ["O", "1a", 0.7456, 0.9657, 0.1699], ["O", "1a", 0.8225, 0.0357, 0.6529], ["O", "1a", 0.887, 0.2509, 0.1031], ["O", "1a", 0.9014, 0.7162, 0.5519], ["O", "1a", 0.9604, 0.173, 0.7473]], "relaxed_in": "r²SCAN+U (U = 2.5 eV on Fe and 1.4 eV on Ti)", "starting_structure": "a calculated one from the Alexandria database"}, "values": {"electron_mass_mₑ": "over 50", "electron_masses_by_direction_mₑ": {"along [01−1]": "over 50", "at 21° from the normal to the bc plane": "over 50", "along [111]": "over 50"}, "electron_density_of_states_mass_mₑ": 18, "effective_density_of_conduction_states_at_300_K_per_cm3": 2e+21, "distance_to_the_next_conduction_band_of_its_spin_eV": 0.23, "hole_mass_mₑ": "over 50", "hole_masses_by_direction_mₑ": {"at 20° from b": "over 50", "at 19° from [1−11]": "over 50", "at 19° from [10−1]": "over 50"}, "hole_density_of_states_mass_mₑ": 19, "effective_density_of_valence_states_at_300_K_per_cm3": 2.1e+21, "distance_to_the_next_valence_band_of_its_spin_eV": 0.11}, "ground_state": {"method": "r²SCAN+U", "program": "dft", "energy_above_hull_meV_per_atom": 54, "magnetic_order": "antiferromagnetic"}, "notes_on_the_results": {"notes": ["Electrons: 760 mₑ along [01−1], 1500 at 21° from the normal to the bc plane and 38000 along [111], with a harmonic mean of 1500. Their density-of-states mass, with all bands and valleys, is 18.4 mₑ. At the edge's own wavevector, the next band of its spin lies 0.27 eV higher. Among the states within 0.1 eV of the edge, that vertical distance falls to about 0.23 eV.", "Holes: 2300 mₑ at 20° from b, 2600 at 19° from [1−11] and 5300 at 19° from [10−1], with a harmonic mean of 3000. Their density-of-states mass, with all bands and valleys, is 19.0 mₑ. At the edge's own wavevector, the next band of its spin lies 0.13 eV lower. Among the states within 0.1 eV of the edge, that vertical distance falls to about 0.11 eV.", "The magnetic cell is twice as large as the crystal's primitive cell. That folds the bands, so the next band can be the same one, brought from another wavevector.", "The remaining notes are on the crystal's structure and ground state.", "The crystal's structure is within 0.1 Å of space group R3.", "The crystal's relaxation began in space group R3 with 36 atoms in the primitive cell, and didn't keep that symmetry."], "on_the_method": {"known_error": "We have no test on magnets or on bands as narrow as its electrons' and holes', whose masses depend strongly on the functional and the U, and whose real carriers often hop as small polarons."}}, "run_times": {"this_property": ["r²SCAN+U single point with band energies, 5 runs (72 atoms, 60 k-points, spin-polarised): from 2.1 min (bands at 1 k-point) to 21 min (bands at 320 k-points) on 16 vCPUs (AMD EPYC), summing to 47 min.", "BoltzTraP2, band interpolation and Boltzmann transport (72 atoms, 26 bands, 38 irreducible k-points): 6 s on 4 vCPUs (AMD EPYC).", "Together these used 13 vCPU-hours."]}}